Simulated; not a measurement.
{"formula": "Ni2HfGeO6", "space_group": "R3", "property": "electric field gradients and quadrupole couplings", "method": {"name": "r²SCAN+U (U = 2.4 eV on Ni)", "program": "our DFT code", "known_error": "In our tests on 74 crystals, none a known magnet or with a U, 83 quadrupole couplings lay typically 10% from the measured ones, but small ones can be far off, and in four salts with nearly degenerate d orbitals Fe's Mössbauer splittings were mostly 1.6 to 3 times too large."}, "notes": ["The gradients are for atoms at rest. Vzz is the tensor's principal value of largest size. A coupling is the size of eQVzz/h, for the isotope's tabulated quadrupole moment Q (Stone, IAEA, INDC(NDS)-0833, 2021). A site's number counts its element's sites in the structure's order.", "Spin–orbit coupling is left out, which can move the gradients at and beside Hf. In our tests it moved some heavy elements' by next to nothing, and Bi's in Bi₂Se₃ by over half.", "The gradients are those of the magnetic state, whose order, uneven filling of the orbitals or slight distortion can give a site a gradient or an asymmetry that the structure's symmetry forbids. Where it makes a site's atoms differ, the largest is given. An NQR line leaves out the hyperfine field of that order, which would split it.", "The remaining notes are on the crystal's structure and ground state.", "In our tests on oxides of divalent Mn or Ni, the gap in r²SCAN with a U was mostly too narrow, by up to 1.8 eV.", "r²SCAN+U can choose the wrong magnetic order, or give one to a crystal that really has none."], "caution": "Some of these results are doubtful; see the notes after them.", "values": {"sites": {"Ni1": {"Vzz_1e21_V_per_m2": 0.28, "asymmetry": 0.0, "isotope": "61Ni", "quadrupole_coupling_size_MHz": 1.1, "highest_NQR_line_MHz": 0.549}, "Ni2": {"Vzz_1e21_V_per_m2": -0.165, "asymmetry": 0.0, "isotope": "61Ni", "quadrupole_coupling_size_MHz": 0.646, "highest_NQR_line_MHz": 0.323}, "Hf": {"Vzz_1e21_V_per_m2": 4.0, "asymmetry": 0.0, "isotope": "177Hf", "quadrupole_coupling_size_MHz": 326, "highest_NQR_line_MHz": 69.8}, "Ge": {"Vzz_1e21_V_per_m2": 1.44, "asymmetry": 0.0, "isotope": "73Ge", "quadrupole_coupling_size_MHz": 6.83, "highest_NQR_line_MHz": 1.14}, "O1": {"Vzz_1e21_V_per_m2": 6.99, "asymmetry": 0.85, "Vzz_axis": "towards a neighbouring Ge", "isotope": "17O", "quadrupole_coupling_size_MHz": 4.33, "highest_NQR_line_MHz": 1.17}, "O2": {"Vzz_1e21_V_per_m2": -5.1, "asymmetry": 0.4, "Vzz_axis": "at 88° to its shortest bond (to Ge)", "isotope": "17O", "quadrupole_coupling_size_MHz": 3.15, "highest_NQR_line_MHz": 0.919}}}, "structure": {"cell": {"a": 5.088, "c": 13.811}, "sites": [["Ni", "3a", 0, 0, 0], ["Ni", "3a", 0, 0, 0.4951], ["Hf", "3a", 0, 0, 0.2031], ["Ge", "3a", 0, 0, 0.6987], ["O", "9b", 0.0331, 0.335, 0.7646], ["O", "9b", 0.0464, 0.6756, 0.272]], "relaxed_in": "r²SCAN+U (U = 2.4 eV on Ni)", "starting_structure": "a calculated one from the Alexandria database"}, "ground_state": {"method": "r²SCAN+U", "program": "our DFT code", "energy_above_hull_meV_per_atom": 88, "magnetic_order": "ferrimagnetic"}, "notes_on_the_results": {"notes": ["By Löwdin's projections, O1's p orbital along the axis of Vzz holds 1.59 electrons, and the two across it 1.77 each on average; O2's p orbital along the axis of Vzz holds 1.77 electrons, and the two across it 1.66 each on average. These counts move charge from anions to cations, so they compare only between sites with like neighbours, and to about 0.03 electron. In our tests an imbalance of under 0.2 electron followed the gradient poorly.", "The gradient at Ni1 and Ni2 is less sure than the known error says. In our repeats of gradients over 0.3 × 10²¹ V/m² that passed our other checks, our DFT code's and VASP's sizes differed by over a quarter at 17 of 48 sites of Ni and 12 of 44 of Ir, against 4% of all others.", "Where the asymmetry is near 1, Vzz's sign and axis say little.", "The remaining notes are on the crystal's structure and ground state.", "Its opposed Ni moments are equal, as in an antiferromagnet, and it counts as ferrimagnetic only because no symmetry relates their sites."]}, "run_times": {"this_property": ["Our DFT code, r²SCAN+U single point with electric field gradients (10 atoms, 8×8×8 k-mesh, spin-polarised): 28 s on 16 vCPUs (AMD EPYC).", "Our DFT code, r²SCAN+U single point (10 atoms, 8×8×8 k-mesh, spin-polarised): 37 s on 16 vCPUs (AMD EPYC).", "Together these used 17 vCPU-minutes."]}}